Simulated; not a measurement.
{"formula": "Ca4BiAsI2", "space_group": "P2/m", "property": "spin–orbit splittings at the band edges", "method": {"name": "r²SCAN with spin–orbit coupling", "program": "dft", "known_error": "In our tests on 11 semiconductors with no atom heavier than tellurium, r²SCAN's split-off energies were typically 5% under the measured ones (in Carrier and Wei, arXiv:cond-mat/0403409), while its gaps are usually too narrow, and its spin splittings have had only one test against measurement (Sakano et al., arXiv:1205.3005)."}, "notes": ["The bands, and so the gap, were made self-consistent with spin–orbit coupling, with no atom moved.", "The crystal has an inversion, which with time reversal keeps every level twofold, so no band's spins are split.", "Coordinates of k are in the reciprocal axes of the conventional cell.", "The remaining notes are on the crystal's structure and ground state.", "The ground state's two gaps alone don't show whether spin–orbit coupling has inverted the bands.", "Without spin–orbit coupling, the gap in r²SCAN+rVV10 of a compound of Pb, Bi or Po can be far wider than the real one, as it is in PbTe and Bi₂Te₃.", "With spin–orbit coupling a gap in r²SCAN+rVV10 is usually too narrow, unless the bands are inverted, so it needn't be nearer the real one than the gap without."], "caution": "Some of these results are doubtful; see the notes after them.", "structure": {"cell": {"a": 7.826, "b": 4.499, "c": 7.891, "beta": 109.33}, "sites": [["Ca", "2m", 0.2786, 0, 0.8002], ["Ca", "2n", 0.2498, 0.5, 0.2049], ["Bi", "1a", 0, 0, 0], ["As", "1e", 0.5, 0.5, 0], ["I", "1f", 0, 0.5, 0.5], ["I", "1g", 0.5, 0, 0.5]], "relaxed_in": "r²SCAN+rVV10", "starting_structure": "a calculated one from the Alexandria database"}, "values": {"r²SCAN_gap_without_the_coupling_eV": 1.21, "r²SCAN_gap_with_the_coupling_eV": 0.91, "valence_top_at": "Γ", "conduction_bottom_at": "zone-boundary point k = (0.5, 0.5, −0.5)", "valence_spin_splitting_meV": 0, "valence_spin_splitting_coefficient_α_eV_Å": 0, "conduction_spin_splitting_meV": 0, "conduction_spin_splitting_coefficient_α_eV_Å": 0}, "ground_state": {"method": "r²SCAN+rVV10", "program": "dft", "energy_above_hull_meV_per_atom": 32, "magnetic_order": "none"}, "notes_on_the_results": {"notes": ["In so narrow a gap the coupling may have inverted the bands, which this calculation doesn't check.", "Without the coupling, the valence edge at Γ has three levels within 627 meV. With it, the second pair of levels there lies 412 meV lower than the first, and the third 1.22 eV lower. The closest fit to one threefold level has a split-off energy of 916 meV. That doesn't count as a value, since levels so far apart may be unrelated, and fit by chance.", "Without the coupling, the conduction edge isn't a threefold level that lies clear of the other bands, so it gets no split-off energy."]}, "run_times": {"this_property": ["r²SCAN single point, 2 runs (8 atoms): 13 s (32 k-points) and 19 s (144 k-points) on 4 vCPUs (Intel Xeon).", "r²SCAN single point with band energies, 2 runs (8 atoms, 32 k-points): 14 s (bands at 19 k-points) and 34 s (bands at 94 k-points) on 4 vCPUs (Intel Xeon).", "r²SCAN+SOC single point with band energies (8 atoms, 32 k-points, with a search for the band edges over many further k-points): 14 s on 16 vCPUs (Intel Xeon).", "Together these used 9.1 vCPU-minutes."]}}